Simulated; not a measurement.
{"formula": "CaTiSb", "space_group": "P4/nmm", "property": "Bader charges", "method": {"name": "r²SCAN, with Bader's analysis of the density", "program": "our DFT code", "known_error": "In our tests on over 100 crystals, our DFT code's and VASP's mean charges of an element differed by 0.01 e in the median, and by about 0.3 e at most, in perchlorates, where our DFT code's match a calculation with all the electrons."}, "notes": ["A Bader charge is not an oxidation state: in a salt it's usually smaller, and in an alloy it also counts how the atoms share the space.", "Our own script averages the atoms' charges, and gives any maximum of the density on a bond between two like atoms of a non-metal or metalloid to those atoms.", "Electrons between the atoms, as in an electride, count as an atom's unless the density has a maximum there.", "The values leave out spin–orbit coupling.", "The remaining notes are on the crystal's structure and ground state.", "r²SCAN can give a metal moments that are too large, or that the real one lacks, and can choose the wrong order."], "caution": "The crystal's structure or ground state is in some doubt; see the notes after the results.", "structure": {"origin_choice": 2, "cell": {"a": 4.3, "c": 8.066}, "sites": [["Ca", "2c", 0.25, 0.25, 0.3402], ["Ti", "2a", 0.75, 0.25, 0], ["Sb", "2c", 0.25, 0.25, 0.7573]], "relaxed_in": "r²SCAN", "starting_structure": "a calculated one from the Alexandria database"}, "values": {"mean_charges_e": {"Ca": 1.34, "Ti": 0.69, "Sb": -2.04}, "mean_basin_volumes_Å3": {"Ca": 15.1, "Ti": 16.6, "Sb": 42.9}}, "ground_state": {"method": "r²SCAN", "program": "our DFT code", "energy_above_hull_meV_per_atom": 63, "magnetic_order": "antiferromagnetic"}, "notes_on_the_results": {"notes": ["The remaining notes are on the crystal's structure and ground state.", "The ground state's bands, in r²SCAN, touch or overlap only slightly, and that functional can close a real gap."]}, "run_times": {"this_property": ["Our DFT code, r²SCAN single point with Bader charges (12 atoms, 288 k-points, spin-polarised): 36 s on 16 vCPUs (AMD EPYC)."]}}